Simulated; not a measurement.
{"formula": "Re", "space_group": "P6_3/mmc", "property": "the elastic constants, and the bulk, shear and Young's moduli", "method": {"name": "small strains, starting from the crystal as relaxed in PBEsol", "program": "our DFT code", "run_in": "PBEsol", "as_run": ["Our DFT code strained the relaxed crystal, in PBEsol."], "in_general": "The cell is strained slightly along each independent direction, its atoms are relaxed, and the elastic constants are read from the stresses, in the ground state's own method and magnetic order. The moduli are Hill's means for a dense polycrystal at 0 K. They say how a perfect crystal gives at first, and nothing of when it yields or breaks. Our DFT code, VASP or ABINIT gives the forces and stresses, and our own scripts fit the constants to them. Outside our DFT code they also relax the atoms, and they correct VASP's stress for its cutoff."}, "notes": ["Our DFT code strained the relaxed crystal, in PBEsol."], "values": {"bulk_modulus_in_GPa": 394, "shear_modulus_in_GPa": 189, "Young's_modulus_in_GPa": 489}, "structure": {"cell": {"a": 2.75, "c": 4.443}, "sites": [["Re", "2c", "1/3", "2/3", 0.25]], "relaxed_in": "PBEsol", "starting_structure": "a measured one from the Crystallography Open Database"}, "notes_on_the_results": {"notes": ["Elastic constants in GPa (atoms relaxed under strains of about 2%, x along a and y in the plane of a and b): C₁₁ = 657, C₁₂ = 291, C₁₃ = 232, C₃₃ = 717, C₄₄ = 173.", "A polycrystal, by Hill's mean: bulk modulus 394 GPa, shear modulus 189 GPa, Young's modulus 489 GPa, Poisson's ratio 0.29."]}, "run_times": {"this_calculation": ["Our DFT code, PBEsol relaxation in a fixed cell for the elastic constants, 2 runs (2 atoms, 17,100 k-points, 1 step): 6 to 9 s each on 4 vCPUs.", "Our DFT code, PBEsol relaxation in a fixed cell for the elastic constants, 2 runs (2 atoms, 17,100 k-points): 16 s (3 steps) and 26 s (5 steps) on 16 vCPUs (AMD EPYC).", "Together these used 12 vCPU-minutes."]}}